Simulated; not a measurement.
{"formula": "CdSc2Se4", "space_group": "Fd-3m", "property": "point defect", "of": {"defect": "Li on Cd's site"}, "method": {"name": "DD-RSH-CAM supercell at one k-point, with the atoms held where r²SCAN+rVV10 left them after a search in PBEsol, and corrected for its size", "program": "VASP 6.6.1, with our DFT code for the band gap and the permittivities, and pydefect 0.10.1 for the correction", "known_error": "Four deep acceptors' levels were 0.4 to 1.2 eV deeper than measured."}, "notes": ["Charges from +1 to −1 were calculated, in a supercell of 56 atoms whose images lie 11.2 Å apart. There, at one mean-value k-point, away from Γ, VASP relaxed nine defect structures with PBEsol, and then, with r²SCAN+rVV10, the best at each charge that the defect held. A relaxation stops, often at its first step in the second functional, once it is predicted to gain under 4 meV more in the first or 8 meV in the second, and that gain is counted. One that runs out of steps may have up to 50 meV left. The size correction (after Kumagai and Oba) uses a static permittivity of 15.5.", "This Li has no valence electron left to give once the defect's charge is −1, so at +1 the further holes are on the host's atoms. Only the nearest neighbours are listed, so longer bonds may be left out."], "caution": "Some of these results are doubtful; see the notes after them.", "structure": {"origin_choice": 2, "cell": {"a": 11.229}, "sites": [["Cd", "8a", 0.125, 0.125, 0.125], ["Sc", "16d", 0.5, 0.5, 0.5], ["Se", "32e", 0.2596, 0.2596, 0.2596]], "relaxed_in": "r²SCAN+rVV10", "starting_structure": "a calculated one from the Materials Project"}, "values": {"host_band_gap_eV": 1.7, "stable_charges": [1, -1], "further_charges_may_be_stable": true, "transition_levels": [{"charges": "+1/-1", "above_valence_band_eV": 0.15, "below_conduction_band_eV": 1.55}]}, "ground_state": {"method": "r²SCAN+rVV10", "program": "our DFT code", "energy_above_hull_meV_per_atom": 0, "magnetic_order": "none"}, "notes_on_the_results": {"notes": ["VASP then ran DD-RSH-CAM on three of the defect's structures and on the perfect cell, with the atoms held. Those are the states that were stable in r²SCAN or might become so, and the hybrid hasn't tested any other charge. The valence-band top is the perfect cell's highest level, moved by r²SCAN's step from its k-point to the true top, and the gap of 1.7 eV is DD-RSH-CAM's by our DFT code. DD-RSH-CAM's share of exact exchange falls from 100% at short range to 13% at long range, which is the inverse of the crystal's electronic permittivity, and is half way between at 0.4 Å.", "As the Fermi level rises through the gap, the defect's charge goes from +1 to −1. (+1/−1) lies 0.15 eV above the valence-band top and 1.55 eV below the conduction-band bottom. It takes more than one electron at once (negative U), and there the charge 0 lies 0.11 eV higher by a hydrogen-like estimate.", "Counting from the valence-band top, the study from r²SCAN+rVV10's energies, in HSE06's gap of 1.4 eV, has (0/−1) shallow, about 0.044 eV from the valence-band top by a hydrogen-like model.", "At a charge of −1, it has 4 Se at 2.56 to 2.59 Å, where Cd had 4 Se at 2.62 Å. At a charge of +1, it has 4 Se at 2.49 to 2.64 Å, where Cd had 4 Se at 2.62 Å, and 2 Se atoms have moved 0.8 Å off their sites, and two Se have formed a bond of 2.43 Å.", "In DD-RSH-CAM some of the charge is in a band at a charge of 0, so that state is left out.", "These further numbers aren't settled. A state at a charge of 0 isn't counted, since some of the charge is in a band. If it is counted, then by DD-RSH-CAM's own states, at +1, 0 and −1, (+1/0) lies 0.10 eV above the valence-band top, and (0/−1) lies 0.20 eV above the valence-band top. The energy of so spread a hole depends on the cell. At its one k-point, the perfect crystal's highest filled level lies 0.14 eV below the valence-band top, and the hole gains up to 0.21 eV by exchange with itself.", "A charge of 0 came out stable in r²SCAN, and here its energy is only an estimate, so the level that skips it may be false.", "The remaining notes are on the crystal's structure and ground state.", "At its size, the gap in r²SCAN+rVV10 is typically 20 to 40% too narrow, by our tests, and can be under half the real one."]}, "run_times": {"this_property": ["Our DFT code, r²SCAN DFPT permittivity and Born charges with their ground state (14 atoms, 4×4×4 k-mesh, 6×6×6 k-mesh for the density and further k-points of its own for the field's response): 36 s on 16 vCPUs (AMD EPYC).", "Our DFT code, RPA@r²SCAN dielectric matrix at one q-point with its ground state (14 atoms, 1 k-point, 1,477 empty bands, 150 eV screening cutoff): 37 s on 16 vCPUs (Intel Xeon).", "Our DFT code, DD-RSH-CAM single point (14 atoms, 4×4×4 k-mesh): 1.7 min on 16 vCPUs (Intel Xeon).", "Our DFT code, r²SCAN single point, 2 runs (14 atoms): 6 s (3×3×3 k-mesh) and 10 s (5×5×5 k-mesh) on 4 vCPUs (AMD EPYC).", "Our DFT code, r²SCAN single point with band energies, 2 runs (14 atoms, 4×4×4 k-mesh): 10 s (bands at 2 k-points) and 20 s (bands at 32 k-points) on 4 vCPUs (AMD EPYC).", "Our DFT code, HSE06 single point (14 atoms, 4×4×4 k-mesh): 33 s on 16 vCPUs (AMD EPYC 9R45).", "Our DFT code, r²SCAN single point with band energies (14 atoms, 4×4×4 k-mesh, bands at 4 k-points): 5 s on 4 vCPUs (AMD EPYC 9R45).", "Our DFT code, r²SCAN DFPT Γ-point phonons, permittivity and Born charges with their ground state (14 atoms, 4×4×4 k-mesh, 6×6×6 k-mesh for the density and further k-points of its own for the field's response): 2.4 min on 4 vCPUs (Intel Xeon 6975P-C).", "pydefect, finite-size charge corrections, 10 runs: 1 to 2 s each on 4 vCPUs, summing to 19 s.", "Its runs, timed or not, include those on the perfect crystal, and the semilocal search for the defect's structures."]}}